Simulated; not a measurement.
{"material": "amorphous SiO₂/largely crystalline HfO₂ with an oxide layer of 50% V and 50% W", "family": "dipole layers between amorphous silica and largely crystalline hafnia", "design": {"dopant": "V", "codopant": "W", "share": 50}, "added_cations_1e14_per_cm2": {"V": 3.63, "W": 3.63}, "method": "Learned potentials made this structure. NEP89 quenched the two films, and PET-MAD relaxed them, and then, with every mass set to 25 u, melted the middle of the stack at 5000 K, held it at 3200 K for 4.5 ps, cooled it to 1400 K in 9 ps and then to 100 K, and relaxed it. r²SCAN at 500 eV (PAW, Γ point, dipole correction) then relaxed it for up to 12 steps, towards 0.12 eV/Å. Atoms tagged 0 stayed where the potentials put them, and those tagged 2 moved as one body. The undoped stacks' and crystalline oxides' values were calculated beforehand in the DFT code, with the same PAW files. A threshold shift is the vacuum step of a blank, which is the same stack with a layer of HfO₂, less this stack's. Each film's order is measured by the strongest Bragg peak of its outermost 12 cations, which is 1 in a perfect crystal. With only that many atoms, even a glass has a sizeable peak by chance. They are mostly atoms that are held during the melt, so either film can be less ordered nearer the layer. A cell counts only if a chain of bonds to oxygen joins the silica to the hafnia. By our own rule, a bond is within 1.25 times the sum of two covalent radii, or 3.1 Å for Ag, Cd, Hg, Tl, Pb, Bi and Po. This test wasn't applied to the blank's cells, or to those of the check against measurements.", "check_against_measurements": "This method missed its check: for six elements, differences between mean shifts were 0.32 V off, where 0.25 was allowed and predicting no change gives 0.44. That supports a large change's direction, and not its size. The other quantities are unchecked. No measured shift was compared for V. No measured shift was compared for W.", "limits": "There is no silicon channel, gate metal or fixed charge, and the layer was put at the interface by hand. The potentials have no explicit long-range electrostatics. PET-MAD's energies favour large dipoles more than r²SCAN's do, so it probably exaggerates differences between layers. The slab's free faces can set its gap. The melt's height is fixed by an assumed volume for each oxide, which the added thickness mostly repeats.", "zero_of_the_shifts": "The blank only adds HfO₂ to HfO₂, which should shift nothing, yet its vacuum step lies 0.26 ± 0.05 V from that of the stack with no layer, for an unknown cause. So the zero of these shifts is unsure by about that much, and those from the blank were mostly more negative than the measured ones. This layer's mean shift is negative from the blank and positive from the stack with no layer, so the calculation doesn't show which way it moves a threshold.", "threshold_shift_of_all_cells_V": {"mean": -0.227, "standard_error": 0.069, "cells": 107, "mean_from_the_stack_with_no_layer": 0.031}, "r2SCAN": {"vacuum_step_hafnia_less_silica_eV": -0.156, "slab_gap_eV": 1.678, "highest_filled_state_shares": {"O": 0.96, "Si": 0.0, "Hf": 0.04, "V": 0.0, "W": 0.0}, "lowest_empty_state_shares": {"O": 0.28, "Si": 0.01, "Hf": 0.02, "V": 0.63, "W": 0.06}, "threshold_shift_V": -1.519, "largest_force_left_eV_per_angstrom": 0.187, "dopants": {"V": {"effective_coordination_number": 3.81, "oxygen_bond_angstrom": 1.706, "share_of_its_oxygens_on_Si": 0.21, "share_of_its_oxygens_on_Hf": 0.5}, "W": {"effective_coordination_number": 4.77, "oxygen_bond_angstrom": 1.848, "share_of_its_oxygens_on_Si": 0.21, "share_of_its_oxygens_on_Hf": 0.53}}, "strongest_Bragg_peak_of_the_outermost": {"Hf": 0.91, "Si": 0.56}, "fewest_bonds_to_cut_to_part_the_films": 7, "Si_O_Si_bridges": 44, "oxygens_on_one_Si": 8, "O_O_bonds": 0}, "structure_from_the_learned_potentials": {"cell_angstrom": [10.5, 10.5, 31.0], "elements": "O O O Si O O O Si Si Si O O O O Si O O O O O O O O O O Si Si O O O Si Si O Si O O Si O O O Si Si Si O Si O O Si O O O O O O O O Si O Si O O Si Si O Si O Si Si O Si O O O Hf O O Hf O O Hf O O O Hf O O Hf Hf Hf O O Hf Hf O O O Hf Hf O O O O O O O Hf O Hf Hf Hf O O O O O O O Hf O O Hf O O Hf O Hf O O O Hf Hf O Hf O O O O O O O O Hf Hf O V O O O O O O W W O O O O O O O O O W O O V O O V O V O W O", "tags": "100111011010110110000010100110101110001000001010011100100010110000110111221221111112122221112211212222122111121212221111221121111111212112222121111111111111111111111111111111", "positions_angstrom": [[8.619, 10.03, 12.207], [8.244, 7.063, 5.455], [1.873, 1.411, 7.274], [1.852, 3.712, 11.677], [1.168, 5.057, 12.3], [2.603, 6.338, 10.401], [1.326, 9.439, 7.543], [6.786, 6.622, 10.964], [10.004, 2.709, 9.897], [7.905, 9.722, 8.75], [9.408, 1.49, 10.768], [9.821, 8.393, 6.733], [7.434, 5.593, 12.064], [1.603, 0.326, 14.371], [4.308, 3.884, 6.664], [0.786, 10.234, 11.838], [5.494, 2.76, 10.733], [9.495, 9.501, 9.08], [7.973, 9.884, 5.54], [5.726, 4.216, 5.94], [7.394, 2.097, 5.807], [3.8, 10.243, 7.768], [10.072, 1.517, 13.277], [7.485, 3.846, 7.857], [7.462, 6.068, 9.581], [7.238, 3.66, 6.244], [0.405, 1.994, 7.024], [1.949, 2.611, 12.87], [3.467, 1.903, 15.876], [1.698, 5.361, 8.01], [3.73, 6.863, 11.483], [2.68, 9.256, 8.391], [3.262, 3.898, 10.862], [1.728, 8.971, 11.396], [0.918, 3.122, 10.511], [7.784, 0.582, 7.87], [1.443, 4.853, 6.48], [3.001, 4.612, 5.969], [4.704, 8.86, 17.423], [8.394, 4.509, 5.465], [8.338, 4.94, 8.715], [3.43, 1.327, 7.664], [1.965, 6.646, 8.949], [0.536, 7.417, 9.006], [7.175, 9.69, 11.572], [4.382, 4.26, 8.267], [9.126, 4.078, 9.838], [0.031, 8.687, 8.136], [7.431, 8.528, 7.712], [2.184, 9.516, 9.923], [3.215, 8.382, 11.889], [6.067, 0.275, 12.099], [0.649, 3.451, 6.387], [0.347, 5.81, 5.676], [6.98, 9.926, 9.993], [4.195, 2.248, 6.576], [9.213, 5.822, 5.992], [9.158, 5.789, 7.618], [5.829, 1.891, 12.1], [9.852, 1.128, 6.143], [3.859, 5.98, 12.851], [1.019, 1.824, 13.967], [8.248, 0.815, 6.316], [3.086, 7.684, 8.331], [8.273, 8.459, 6.297], [10.147, 2.132, 8.419], [0.78, 6.509, 12.93], [4.266, 3.308, 9.722], [3.798, 1.894, 9.136], [9.869, 0.536, 12.004], [0.75, 7.708, 11.82], [5.173, 6.629, 10.765], [9.206, 1.056, 23.269], [5.283, 9.893, 23.97], [5.889, 2.753, 16.094], [4.009, 2.75, 25.167], [5.482, 6.214, 23.657], [6.045, 9.406, 21.986], [9.563, 7.916, 22.703], [1.628, 1.88, 17.0], [4.7, 4.732, 18.684], [7.424, 4.642, 20.332], [9.852, 8.686, 15.135], [2.902, 7.776, 24.914], [6.871, 6.693, 18.286], [1.114, 4.426, 23.474], [5.376, 2.68, 23.627], [7.836, 1.014, 24.805], [0.445, 6.422, 23.457], [0.017, 6.706, 18.959], [0.301, 9.891, 21.334], [8.843, 3.273, 21.03], [2.662, 4.429, 24.777], [3.463, 9.731, 25.362], [8.959, 3.897, 22.949], [7.16, 7.016, 22.6], [0.044, 2.624, 23.734], [6.57, 7.792, 20.819], [6.082, 8.162, 24.459], [6.931, 6.001, 25.154], [3.868, 4.333, 23.132], [6.397, 4.399, 23.25], [0.267, 0.336, 16.665], [8.796, 9.534, 24.768], [1.208, 8.371, 24.004], [10.311, 7.959, 20.41], [5.498, 2.511, 21.467], [1.252, 0.337, 19.814], [5.494, 4.235, 20.473], [8.057, 7.635, 24.329], [4.554, 7.602, 14.912], [9.205, 2.683, 25.287], [7.061, 8.073, 11.666], [1.531, 2.759, 25.339], [1.633, 6.185, 25.218], [1.186, 0.767, 23.799], [8.131, 1.49, 20.579], [3.164, 6.8, 20.829], [0.898, 2.661, 15.338], [7.955, 4.142, 17.584], [10.294, 9.864, 23.206], [3.936, 7.803, 23.256], [7.527, 9.0, 16.928], [1.432, 3.414, 20.113], [6.22, 0.07, 25.545], [8.758, 5.773, 18.737], [0.227, 2.646, 21.58], [4.65, 8.138, 19.972], [2.817, 6.733, 18.748], [8.38, 10.102, 18.248], [6.39, 0.679, 21.013], [5.125, 6.126, 21.321], [7.968, 4.327, 24.652], [2.422, 1.752, 20.497], [6.499, 0.952, 23.24], [1.269, 6.916, 21.576], [6.14, 2.662, 18.946], [6.73, 2.766, 25.135], [9.361, 6.059, 24.665], [3.886, 0.954, 23.291], [4.087, 6.042, 25.176], [6.183, 7.552, 16.687], [2.762, 1.15, 24.938], [10.121, 9.522, 18.995], [0.802, 9.679, 15.525], [4.82, 2.125, 13.365], [8.763, 4.186, 14.415], [3.63, 4.259, 14.752], [7.201, 9.604, 19.757], [2.621, 0.251, 18.122], [9.964, 4.271, 19.709], [3.49, 6.218, 14.734], [3.886, 9.531, 18.871], [4.628, 5.856, 16.507], [7.27, 2.569, 12.562], [7.416, 7.083, 15.047], [9.372, 6.342, 16.644], [6.035, 4.494, 14.255], [4.852, 0.289, 19.62], [2.805, 4.84, 20.557], [2.374, 9.017, 19.95], [2.274, 5.851, 16.213], [7.457, 4.244, 13.324], [2.24, 3.773, 17.968], [0.572, 1.948, 18.724], [9.111, 7.086, 15.197], [8.03, 1.412, 17.492], [8.458, 7.237, 20.259], [7.001, 2.78, 17.528], [9.865, 6.437, 13.706], [4.542, 2.817, 14.987], [1.924, 8.796, 16.209], [3.255, 5.342, 17.746], [1.892, 6.95, 14.055]]}, "structure_after_r2SCAN": {"cell_angstrom": [10.5, 10.5, 31.0], "elements": "O O O Si O O O Si Si Si O O O O Si O O O O O O O O O O Si Si O O O Si Si O Si O O Si O O O Si Si Si O Si O O Si O O O O O O O O Si O Si O O Si Si O Si O Si Si O Si O O O Hf O O Hf O O Hf O O O Hf O O Hf Hf Hf O O Hf Hf O O O Hf Hf O O O O O O O Hf O Hf Hf Hf O O O O O O O Hf O O Hf O O Hf O Hf O O O Hf Hf O Hf O O O O O O O O Hf Hf O V O O O O O O W W O O O O O O O O O W O O V O O V O V O W O", "tags": "100111011010110110000010100110101110001000001010011100100010110000110111221221111112122221112211212222122111121212221111221121111111212112222121111111111111111111111111111111", "positions_angstrom": [[8.665, 10.068, 12.178], [8.244, 7.063, 5.455], [1.873, 1.411, 7.274], [1.901, 3.809, 11.614], [1.219, 5.13, 12.286], [2.631, 6.358, 10.391], [1.326, 9.439, 7.543], [6.806, 6.673, 10.922], [10.054, 2.751, 9.886], [7.905, 9.722, 8.75], [9.528, 1.535, 10.793], [9.821, 8.393, 6.733], [7.437, 5.632, 12.002], [1.773, 0.517, 14.36], [4.308, 3.884, 6.664], [0.851, 10.271, 11.868], [5.554, 2.77, 10.672], [9.495, 9.501, 9.08], [7.973, 9.884, 5.54], [5.726, 4.216, 5.94], [7.394, 2.097, 5.807], [3.8, 10.243, 7.768], [10.13, 1.529, 13.305], [7.485, 3.846, 7.857], [7.478, 6.097, 9.541], [7.238, 3.66, 6.244], [0.405, 1.994, 7.024], [1.993, 2.668, 12.754], [3.52, 2.094, 15.723], [1.698, 5.361, 8.01], [3.778, 6.921, 11.442], [2.68, 9.256, 8.391], [3.333, 3.947, 10.838], [1.778, 9.02, 11.383], [0.967, 3.275, 10.414], [7.784, 0.582, 7.87], [1.443, 4.853, 6.48], [3.001, 4.612, 5.969], [4.947, 9.334, 17.187], [8.394, 4.509, 5.465], [8.338, 4.94, 8.715], [3.43, 1.327, 7.664], [1.965, 6.646, 8.949], [0.536, 7.417, 9.006], [7.208, 9.732, 11.572], [4.382, 4.26, 8.267], [9.114, 4.079, 9.84], [0.031, 8.687, 8.136], [7.431, 8.528, 7.712], [2.182, 9.57, 9.902], [3.274, 8.447, 11.829], [6.119, 0.331, 12.107], [0.649, 3.451, 6.387], [0.347, 5.81, 5.676], [6.99, 9.958, 9.993], [4.195, 2.248, 6.576], [9.213, 5.822, 5.992], [9.158, 5.789, 7.618], [5.907, 1.954, 12.066], [9.852, 1.128, 6.143], [3.942, 6.082, 12.821], [1.088, 1.953, 13.904], [8.248, 0.815, 6.316], [3.086, 7.684, 8.331], [8.273, 8.459, 6.297], [10.147, 2.132, 8.419], [0.843, 6.586, 12.914], [4.3, 3.308, 9.705], [3.798, 1.894, 9.136], [9.932, 0.562, 12.027], [0.81, 7.753, 11.77], [5.202, 6.71, 10.685], [9.356, 1.577, 23.08], [5.433, 10.413, 23.781], [5.918, 2.874, 16.135], [4.159, 3.271, 24.979], [5.632, 6.734, 23.468], [6.198, 9.952, 21.751], [9.709, 8.412, 22.504], [1.708, 2.201, 16.862], [4.957, 4.922, 18.458], [7.619, 5.108, 20.163], [9.993, 8.95, 14.902], [3.052, 8.296, 24.725], [6.965, 7.088, 18.148], [1.264, 4.947, 23.286], [5.526, 3.2, 23.438], [7.986, 1.534, 24.616], [0.595, 6.943, 23.268], [0.171, 7.085, 18.821], [0.487, 10.303, 21.169], [9.008, 3.713, 20.875], [2.812, 4.95, 24.588], [3.613, 10.251, 25.174], [9.112, 4.416, 22.756], [7.284, 7.542, 22.392], [0.194, 3.145, 23.545], [6.735, 8.329, 20.619], [6.231, 8.682, 24.27], [7.081, 6.521, 24.966], [4.018, 4.854, 22.943], [6.546, 4.919, 23.061], [0.302, 0.588, 16.552], [8.946, 10.055, 24.579], [1.358, 8.891, 23.816], [10.451, 8.373, 20.25], [5.635, 3.024, 21.297], [1.416, 0.709, 19.664], [5.712, 4.728, 20.313], [8.207, 8.155, 24.14], [4.585, 7.882, 14.734], [9.355, 3.204, 25.098], [7.093, 8.113, 11.646], [1.681, 3.28, 25.15], [1.782, 6.705, 25.029], [1.336, 1.288, 23.61], [8.336, 1.913, 20.53], [3.321, 7.358, 20.575], [0.955, 2.902, 15.191], [8.022, 4.526, 17.426], [10.443, 10.384, 23.017], [4.086, 8.324, 23.067], [7.781, 9.271, 16.71], [1.532, 3.799, 19.834], [6.37, 0.591, 25.356], [8.897, 6.173, 18.583], [0.397, 3.163, 21.406], [4.846, 8.657, 19.788], [3.198, 7.3, 18.49], [8.602, 10.456, 17.982], [6.532, 1.214, 20.753], [5.234, 6.602, 21.078], [8.118, 4.847, 24.464], [2.548, 2.176, 20.297], [6.649, 1.472, 23.052], [1.453, 7.336, 21.383], [6.471, 2.896, 18.934], [6.88, 3.286, 24.946], [9.511, 6.58, 24.476], [4.036, 1.474, 23.102], [4.237, 6.562, 24.987], [6.312, 7.893, 16.535], [2.911, 1.67, 24.749], [10.288, 9.894, 18.853], [0.907, 9.897, 15.479], [4.925, 2.286, 13.317], [9.07, 4.184, 14.137], [3.846, 4.488, 14.758], [7.368, 10.105, 19.494], [2.703, 0.596, 17.924], [10.085, 4.631, 19.449], [3.603, 6.436, 14.717], [4.052, 9.938, 18.62], [4.754, 6.211, 16.433], [7.372, 2.604, 12.467], [7.492, 7.346, 14.884], [9.48, 6.662, 16.503], [6.336, 4.524, 14.34], [4.961, 0.741, 19.344], [2.897, 5.383, 19.934], [2.568, 9.409, 19.802], [2.426, 6.09, 16.225], [7.628, 4.271, 13.235], [2.394, 4.018, 17.789], [0.635, 2.278, 18.587], [9.182, 7.387, 15.055], [8.251, 1.789, 17.261], [8.596, 7.698, 20.045], [7.171, 3.097, 17.432], [9.894, 6.578, 13.639], [4.669, 2.998, 14.947], [1.978, 8.999, 16.232], [3.415, 5.663, 17.783], [1.935, 7.046, 14.03]]}, "notes_on_the_results": {"note": "This is one small cell. Its step scatters from cell to cell by 0.6 to 1.2 V, depending on the layer, so only the mean of many is a prediction. A state's shares are as the DFT code divides it among the atoms, and another division would give other shares. In 26 of the 107 cells in the mean, cutting 3 bonds or fewer would part the two films. The other 81 have a mean shift of −0.27 ± 0.08 V."}, "run_times": ["melt and quench of 2 cells with the learned potential PET-MAD, 64 runs (174 atoms): 2,150 to 5,982 s each on 4 vCPUs (AMD EPYC, Intel Xeon).", "r²SCAN relaxation, 128 runs (174 atoms): 134 to 1,128 s each on 16 vCPUs (AMD EPYC, Intel Xeon).", "HSE06 single point (174 atoms): 727 s on 16 vCPUs (AMD EPYC)."]}